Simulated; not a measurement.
{"formula": "HfMnCo4", "space_group": "F-43m", "property": "orbital make-up of the electronic states", "method": {"name": "r²SCAN, with Löwdin's projections of the states", "program": "our DFT code", "known_error": "In our tests on 61 crystals, our DFT code and VASP agreed within 0.05 eV on a centre and 1 point on a share nine times in ten, but another choice of orbitals often changes a share by 10 to 60% of itself, and typically moves a centre by 0.1 eV, or by 0.3 for an early metal's d and 0.7 for a metal's p."}, "notes": ["Our DFT code projects the states on free atoms' orbitals, made orthogonal by Löwdin's method, and our own script averages over energy, so counts and shares are approximate.", "A shell's centre is the mean energy of the middle 80% of its filled states, over all its element's atoms, and its marks are the means around their 10% and 90% points. Its count includes its share of the bonds, so a formally empty shell has one too.", "Energies are from the Fermi level, and states are counted down to −12 eV, or −17 for Hf 5d. A shell may have gaps between its marks, so its centre is a mean and needn't be a level. Weight in a distant band can pull a mark far out, and the centre too.", "Densities of states are of both spins, and are converged to about 5%, except beside narrow peaks and in dips. Those at the Fermi level are averaged over about 0.1 eV, so beside a steep edge they take in its tail.", "The rest of the states lies in shells that aren't named, such as most elements' outer s, or in no orbital, as between the atoms. Most metals' empty p shells aren't projected on, so their neighbours' counts and shares take in part of that weight.", "These states are calculated without spin–orbit coupling, which would split Hf 5d.", "The remaining notes are on the crystal's structure and ground state.", "r²SCAN can give a metal moments that are too large, or that the real one lacks, and can choose the wrong order."], "values": {"filled_shells": {"Hf 5d": {"electrons_per_atom": 3.3, "centre_eV": -2.85, "lower_mark_eV": -5.2, "upper_mark_eV": -0.8}, "Mn 3d": {"electrons_per_atom": 5.6, "centre_eV": -2.78, "lower_mark_eV": -4.5, "upper_mark_eV": -1.4}, "Co 3d": {"electrons_per_atom": 7.8, "centre_eV": -2.72, "lower_mark_eV": -4.6, "upper_mark_eV": -1.0}}, "states_at_the_fermi_level_per_eV_per_atom": 1.07, "mean_states_per_eV_per_atom_in_ranges_from_the_fermi_level": {"−1.5 to 0 eV": 0.83, "−0.3 to 0 eV": 1.04, "0 to 0.3 eV": 0.88, "0 to 1.5 eV": 0.89}, "shares_at_the_fermi_level_percent": {"Co 3d": 76, "Hf 5d": 9, "Mn 3d": 6, "the rest": 9}, "states_at_the_fermi_level_per_eV_per_atom_of_its_element": {"Hf 5d": 0.57, "Mn 3d": 0.36, "Co 3d": 1.23}}, "structure": {"cell": {"a": 6.754}, "sites": [["Hf", "4a", 0, 0, 0], ["Mn", "4c", 0.25, 0.25, 0.25], ["Co", "16e", 0.6247, 0.6247, 0.6247]], "relaxed_in": "r²SCAN", "starting_structure": "a calculated one from the Open Quantum Materials Database"}, "ground_state": {"method": "r²SCAN", "program": "our DFT code", "energy_above_hull_meV_per_atom": 0, "magnetic_order": "ferromagnetic"}, "notes_on_the_results": {"notes": ["Within 1.5 eV of the Fermi level the density of states, per eV and atom and averaged over about 0.1 eV, is highest (1.71) at +0.95 eV. It stays above half of that from +0.58 to +1.08 eV. Within 1.5 eV of the Fermi level it is lowest (0.38) at −0.75 eV."]}, "run_times": {"this_property": ["Our DFT code, r²SCAN single point with density of states (6 atoms, 9×9×9 k-mesh, 17×17×17 k-mesh for the density of states, spin-polarised): 69 s on 4 vCPUs (AMD EPYC)."]}}